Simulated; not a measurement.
{"formula": "SrLaCu10", "space_group": "Pmmm", "property": "electric field gradients and quadrupole couplings", "method": {"name": "r²SCAN", "program": "dft", "known_error": "In our tests on 74 crystals, 83 quadrupole couplings of various elements lay typically 10% from the measured ones, and within 25% four times in five, though small ones can be far off."}, "notes": ["The gradients are for atoms at rest. Vzz is the tensor's principal value of largest size. A coupling is the size of eQVzz/h, for the isotope's tabulated quadrupole moment Q (Stone, IAEA, INDC(NDS)-0833, 2021). A site's number counts its element's sites in the structure's order."], "caution": "Some of these results are doubtful; see the notes after them.", "structure": {"cell": {"a": 4.015, "b": 5.191, "c": 8.971}, "sites": [["Sr", "1a", 0, 0, 0], ["La", "1g", 0, 0.5, 0.5], ["Cu", "1d", 0.5, 0, 0.5], ["Cu", "1f", 0.5, 0.5, 0], ["Cu", "2q", 0, 0, 0.3344], ["Cu", "2r", 0, 0.5, 0.1678], ["Cu", "4v", 0.5, 0.2527, 0.2533]], "relaxed_in": "r²SCAN", "starting_structure": "a calculated one from the Alexandria database"}, "values": {"sites": {"Sr": {"Vzz_1e21_V_per_m2": 7.46, "asymmetry": 0.1, "isotope": "87Sr", "quadrupole_coupling_size_MHz": 55.0, "highest_NQR_line_MHz": 9.16}, "La": {"Vzz_1e21_V_per_m2": 11.7, "asymmetry": 0.01, "isotope": "139La", "quadrupole_coupling_size_MHz": 58.3, "highest_NQR_line_MHz": 12.5}, "Cu1": {"Vzz_1e21_V_per_m2": 5.53, "asymmetry": 0.43, "Vzz_axis": "along b", "isotope": "63Cu", "quadrupole_coupling_size_MHz": 29.4, "highest_NQR_line_MHz": 15.2}, "Cu2": {"Vzz_1e21_V_per_m2": 5.12, "asymmetry": 0.43, "Vzz_axis": "along b", "isotope": "63Cu", "quadrupole_coupling_size_MHz": 27.2, "highest_NQR_line_MHz": 14.0}, "Cu3": {"Vzz_1e21_V_per_m2": -3.09, "asymmetry": 0.31, "Vzz_axis": "along a", "isotope": "63Cu", "quadrupole_coupling_size_MHz": 16.5, "highest_NQR_line_MHz": 8.35}, "Cu4": {"Vzz_1e21_V_per_m2": -3.12, "asymmetry": 0.45, "Vzz_axis": "along a", "isotope": "63Cu", "quadrupole_coupling_size_MHz": 16.6, "highest_NQR_line_MHz": 8.58}, "Cu5": {"Vzz_1e21_V_per_m2": 5.57, "asymmetry": 0.45, "Vzz_axis": "at 89° to its shortest bond (to Cu)", "isotope": "63Cu", "quadrupole_coupling_size_MHz": 29.6, "highest_NQR_line_MHz": 15.3}}}, "ground_state": {"method": "r²SCAN", "program": "dft", "energy_above_hull_meV_per_atom": 1, "magnetic_order": "none"}, "notes_on_the_results": {"notes": ["By Löwdin's projections, Cu1's d orbitals hold 9.76 electrons, and dxy + dx²−y² − (dxz + dyz)/2 − dz² is 0.00, with z along the axis of Vzz; Cu2's d orbitals hold 9.78 electrons, and dxy + dx²−y² − (dxz + dyz)/2 − dz² is −0.02, with z along the axis of Vzz; Cu5's d orbitals hold 9.77 electrons, and dxy + dx²−y² − (dxz + dyz)/2 − dz² is −0.01, with z along the axis of Vzz. These counts move charge from anions to cations, so they compare only between sites with like neighbours, and to about 0.03 electron. A positive imbalance makes Vzz more positive, but uneven p orbitals, which aren't counted, often outweigh it.", "At Sr and La, a coarser mesh of k-points may change the gradient by up to a quarter, or by 0.04 × 10²¹ V/m² where it is small."]}, "run_times": {"this_property": ["r²SCAN single point with electric field gradients (12 atoms, 990 k-points): 32 s on 16 vCPUs (AMD EPYC).", "r²SCAN single point with electric field gradients (12 atoms, 448 k-points): 62 s on 4 vCPUs (AMD EPYC).", "r²SCAN single point (12 atoms, 448 k-points): 83 s on 4 vCPUs (AMD EPYC).", "Together these used 18 vCPU-minutes."]}}